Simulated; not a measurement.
{"formula": "TiSnS3", "space_group": "P2_1/m", "property": "orbital make-up of the electronic states", "method": {"name": "r²SCAN+rVV10, with Löwdin's projections of the states", "program": "our DFT code", "known_error": "In our tests on 61 crystals, our DFT code and VASP agreed within 0.05 eV on a centre and 1 point on a share nine times in ten, but another choice of orbitals often changes a share by 10 to 60% of itself, and typically moves a centre by 0.1 eV, or by 0.3 for an early metal's d and 0.7 for a metal's p."}, "notes": ["Our DFT code projects the states on free atoms' orbitals, made orthogonal by Löwdin's method, and our own script averages over energy, so counts and shares are approximate.", "A shell's centre is the mean energy of the middle 80% of its filled states, over all its element's atoms, and its marks are the means around their 10% and 90% points. Its count includes its share of the bonds, so a formally empty shell has one too.", "Energies are from the Fermi level, and states are counted down to −17 eV. A shell may have gaps between its marks, so its centre is a mean and needn't be a level. Weight in a distant band can pull a mark far out, and the centre too.", "Densities of states are of both spins, and are converged to about 5%, except beside narrow peaks and in dips. Those at the Fermi level are averaged over about 0.1 eV, so beside a steep edge they take in its tail.", "The rest of the states lies in shells that aren't named, such as most elements' outer s, or in no orbital, as between the atoms. Most metals' empty p shells aren't projected on, so their neighbours' counts and shares take in part of that weight.", "These states are calculated without spin–orbit coupling, which would split Sn 5p."], "caution": "The crystal's structure or ground state is in some doubt; see the notes after the results.", "values": {"filled_shells": {"Ti 3d": {"electrons_per_atom": 2.6, "centre_eV": -3.44, "lower_mark_eV": null, "upper_mark_eV": -0.9}, "Sn 5s": {"electrons_per_atom": 1.7, "centre_eV": -6.06, "lower_mark_eV": -11.1, "upper_mark_eV": -0.9}, "Sn 5p": {"electrons_per_atom": 1.7, "centre_eV": null, "lower_mark_eV": null, "upper_mark_eV": -1.9}, "S 3p": {"electrons_per_atom": 4.6, "centre_eV": -3.7, "lower_mark_eV": -6.1, "upper_mark_eV": -1.8}}, "states_at_the_fermi_level_per_eV_per_atom": 0.19, "mean_states_per_eV_per_atom_in_ranges_from_the_fermi_level": {"−1.5 to 0 eV": 0.26, "−0.3 to 0 eV": 0.093, "0 to 0.3 eV": 0.46, "0 to 1.5 eV": 0.78}, "shares_at_the_fermi_level_percent": {"Ti 3d": 71, "S 3p": 18, "Sn 5s": 3, "Sn 5p": 3, "the rest": 5}, "states_at_the_fermi_level_per_eV_per_atom_of_its_element": {"Ti 3d": 0.67, "Sn 5s": 0.03, "Sn 5p": 0.029, "S 3p": 0.056}}, "structure": {"cell": {"a": 6.897, "b": 3.567, "c": 8.724, "beta": 92.36}, "sites": [["Ti", "2e", 0.0659, 0.25, 0.1779], ["Sn", "2e", 0.4469, 0.25, 0.7931], ["S", "2e", 0.0768, 0.25, 0.6799], ["S", "2e", 0.3577, 0.25, 0.3448], ["S", "2e", 0.7889, 0.25, 0.9862]], "relaxed_in": "r²SCAN+rVV10", "starting_structure": "a calculated one from the Alexandria database"}, "ground_state": {"method": "r²SCAN+rVV10", "program": "our DFT code", "energy_above_hull_meV_per_atom": 85, "magnetic_order": "none"}, "notes_on_the_results": {"notes": ["Part of Sn 5p lies far down, among the s bands, which pull its lower mark down to −13.8 eV, and can pull its centre too, which comes out at −5.98 eV, so neither is given as a value.", "Part of Ti 3d lies far down, among the s bands, which pull its lower mark down to −8.4 eV, so that isn't given as a value.", "Within 1.5 eV of the Fermi level the density of states, per eV and atom and averaged over about 0.1 eV, is highest (1.33) at +0.85 eV. It stays above half of that from +0.48 to +1.28 eV. Within 1.5 eV of the Fermi level it is lowest (0.064) at −0.25 eV.", "The remaining notes are on the crystal's structure and ground state.", "Another structure of this formula, one built by analogy with a form of HfSnS₃, in space group Pnma, lies 85 meV per atom below the crystal.", "The ground state's bands, in r²SCAN+rVV10, touch or overlap only slightly, and that functional can close a real gap."]}, "run_times": {"this_property": ["Our DFT code, r²SCAN+rVV10 single point with density of states (10 atoms, 200 k-points, 1,440-point k-mesh for the density of states): 32 s on 16 vCPUs (AMD EPYC)."]}}